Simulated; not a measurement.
{"what": "The passage of one Zr atom through monolayer 1T-ZrS₂ with no defect.", "series": ["Metals through monolayer 1T-ZrS₂ with no defect (the metal changes)", "Zr through openings in monolayer 1T-ZrS₂ (the opening changes)", "Zr through sheets with no defect (the sheet changes)"], "method": "Plane-wave PAW DFT in our DFT code, with a smooth cutoff about 330 eV, Gaussian smearing of 0.01 eV, a dipole correction and a search for lower electronic states at each minimum and top. Structures, and every value that names no other method, are from r²SCAN+rVV10 on Γ alone, at its own lattice constant. The values of HSE06+rVV10, rev-vdW-DF2, RPBE are single points at those structures, and not their own minima or saddles. HSE06's rVV10 has our DFT code's own fitted damping. RPBE has no dispersion. Each value under energies includes the change that r²SCAN+rVV10 gave on a Γ-centred 3×3 k-mesh. The periodic cell is neutral, with one guest, and the sheet free-standing, with no substrate, metal film or field. Energies are static, with no zero-point or thermal terms, and with collinear spin and no spin–orbit coupling.", "search": "The learned potential PET-MAD-S 1.6 proposed the structures: it dropped the atom on up to ten spots of each face (or of one, where they're alike) and put it at 16 random places in the sheet, all within 2.4 Å of the cell's middle, and relaxed 4 ways through, of which 1 had its minima relaxed in DFT. The minima and tops given here were then relaxed in r²SCAN+rVV10, with every atom free and the cell fixed, the tops by a climbing elastic band. The atom was also dropped on any of the usual sites that those lacked in r²SCAN+rVV10 itself. The path is the lowest over all those hops, which may be joined through copies by symmetry. Hops that looked far lower than the highest weren't climbed. No path was tried on which the atom stays behind in place of one of the sheet's, so a lower route may exist.", "lab_check": "The barriers are unchecked, as we found no measured one for a metal's passage through a known opening. Against related measurements, mostly on supported sheets or bulk crystals, r²SCAN+rVV10 missed two of our marks. Taking a top under the free atom's energy plus 0.3 eV as passable, it gave 4 of 5 reported outcomes (3 of them inferred with DFT's help), but not the only one that was blocked, Au at bilayer silica. For K on graphene it gave a binding 46% (0.46 eV) stronger, and a height just over 7% lower, than those on graphite, against marks of 25% and 7%. It met our marks on 6 bond lengths in graphene's holes (1.2% off on average; 4 are EXAFS fits of N-doped carbon powders) and on adatoms' sites and magnetism (5 of 6 right, but not Co's site).", "known_errors": "The search can miss a lower path or minimum. A second one, with other random starts and twice the effort, moved 5 of 58 random cases' barriers by over 0.1 eV: one down by 0.4 eV (53%), and four up by 8 to 14%. Another learned potential led DFT to a barrier over 0.1 eV lower in 2 of 27 (by 4 to 5%), and to such a deeper minimum in 1 of 28 (by 7% of its binding). Cells about twice as large moved 10 barriers by 0.05 eV on average (1.5% of their mean, but 45% of the smallest), and their binding energies by up to 7%, though the cases that depend most on the k-mesh weren't among them. In 4 cases VASP, on the same structures, differed by up to 0.02 eV in the barrier (at most 8%) and up to 0.13 eV in the binding energy (29% of that one).", "definitions": "A minimum counts if the guest has pulled none of the sheet's atoms from its place, or else only where no other was found. A landing is the lowest such one that an atom dropped from that side relaxed into, which can lie within the sheet, or at which the proposed paths stopped at over 1.9 Å from the middle on that side, if the way from there has the same top. A barrier is the path's top over that landing, so it leaves out the energy to get away again afterwards. The binding energy is the free atom's and the empty sheet's, less that of the deepest minimum that counts, which needn't lie on the path. A height is over the sheet's middle plane, as that lies about the atom. The solid metal is hcp Zr.", "doubts": ["Some of these results are doubtful; see the notes after them."], "empty_sheet": {"cell": "Zr16S32", "unstrained_lattice_constant_A": 3.678, "faces_are_alike": true, "widest_straight_channel_radius_to_the_nuclei_A": 1.21, "cell_moment_muB": {"r²SCAN+rVV10": 0.0, "HSE06+rVV10": 0.0, "rev-vdW-DF2": 0.0, "RPBE": 0.0}, "highest_filled_and_lowest_empty_level_from_the_upper_vacuum_eV": {"r²SCAN+rVV10": [-6.78, -5.27], "HSE06+rVV10": [-7.12, -5.12]}}, "free_atom_moment_muB": {"r²SCAN+rVV10": 4.0, "HSE06+rVV10": 4.0, "rev-vdW-DF2": 2.0, "RPBE": 2.0}, "energies": {"barrier_from_above_eV": {"r²SCAN+rVV10": 2.58, "HSE06+rVV10": 2.52, "rev-vdW-DF2": 2.22, "RPBE": 2.16}, "binding_energy_eV": {"r²SCAN+rVV10": 5.39, "HSE06+rVV10": 5.57, "rev-vdW-DF2": 5.96, "RPBE": 5.26}, "top_over_the_free_atom_eV": {"r²SCAN+rVV10": -2.81, "HSE06+rVV10": -3.05, "rev-vdW-DF2": -3.74, "RPBE": -3.1}, "deepest_minimum_over_the_solid_metal_eV": {"r²SCAN+rVV10": 0.56}, "top_over_the_solid_metal_eV": {"r²SCAN+rVV10": 3.14}}, "agreement": {"barrier_from_above": "The 4 functionals span 0.42 eV (16% of r²SCAN+rVV10's value), and agree on the sign.", "binding_energy": "The 4 functionals span 0.70 eV (13% of r²SCAN+rVV10's value), and agree on the sign.", "top_over_the_free_atom": "The 4 functionals span 0.93 eV (33% of r²SCAN+rVV10's value), and agree on the sign."}, "rates": {"about": "log₁₀ of the passages a second of an atom at the upper landing, by Arrhenius's law with an assumed, and not calculated, attempt frequency of 10¹³ per second. It leaves out getting away on the far side, and the atom's leaving by easier ways.", "at_100_C": {"r²SCAN+rVV10": -21.8, "HSE06+rVV10": -21.0, "rev-vdW-DF2": -17.0, "RPBE": -16.2, "spread_in_decades": 5.7}, "at_400_C": {"r²SCAN+rVV10": -6.3, "HSE06+rVV10": -5.9, "rev-vdW-DF2": -3.6, "RPBE": -3.2, "spread_in_decades": 3.1}}, "landing_from_above": {"height_A": 2.47, "nearest_neighbours_A": {"S": [2.41, 2.41, 2.41], "Zr": [3.2, 3.36, 3.36]}, "guest_hirshfeld_moment_muB": 0.72, "guest_bader_charge_e": 1.56, "largest_move_of_a_sheet_atom_A": 0.13, "cell_moment_muB": {"r²SCAN+rVV10": 2.0, "HSE06+rVV10": 2.0, "rev-vdW-DF2": 2.0, "RPBE": 2.0}, "highest_filled_and_lowest_empty_level_from_the_upper_vacuum_eV": {"r²SCAN+rVV10": [-4.92, -4.63], "HSE06+rVV10": [-5.05, -4.45]}}, "top_of_the_path": {"height_A": 0.46, "nearest_neighbours_A": {"S": [2.46, 2.53, 2.61, 2.72, 2.79, 2.96], "Zr": [2.79, 3.03, 3.43, 3.46]}, "guest_hirshfeld_moment_muB": 0.11, "guest_bader_charge_e": 1.78, "sheet_bonds_opened": ["S–Zr from 2.57 to 4.17 Å", "S–Zr from 2.57 to 5.06 Å"], "largest_move_of_a_sheet_atom_A": 1.63, "cell_moment_muB": {"r²SCAN+rVV10": 2.0, "HSE06+rVV10": 2.0, "rev-vdW-DF2": 2.0, "RPBE": 2.0}, "about_the_moments": "On the finer k-mesh r²SCAN+rVV10 gives the cell 1.11 μB, so these moments, and the splitting of any levels, come partly from the coarser one.", "highest_filled_and_lowest_empty_level_from_the_upper_vacuum_eV": {"r²SCAN+rVV10": [-5.17, -5.01], "HSE06+rVV10": [-5.24, -4.87]}, "energy_of_bending_the_sheet_alone_eV": 5.49}, "path": {"about": "From above to below, in r²SCAN+rVV10, without the finer mesh. Energies count from the landing from above, and the images' include the smearing's entropy.", "steps": [{"minimum_eV": 0.0, "height_A": 2.47, "nearest_neighbours_A": {"S": [2.41, 2.41, 2.41], "Zr": [3.2, 3.36, 3.36]}}, {"hop": "climbed", "top_eV": 2.34, "images_height_A": [2.47, 1.66, 1.54, 1.51, 1.47, 1.24, 1.15, 0.46, 0.0], "images_eV": [0.0, 0.35, 0.67, 0.52, 1.08, 1.48, 1.82, 2.34, 2.07], "images_cell_moment_muB": [2.0, 0.0, 0.0, 0.0, 0.0, 0.0, 2.0, 2.0, 2.0], "its_dips_relaxed": [{"minimum_eV": 0.41, "height_A": 1.53, "nearest_neighbours_A": {"S": [2.42, 2.42, 2.47, 2.53], "Zr": [3.02, 3.5, 3.5]}}]}, {"minimum_eV": 2.07, "height_A": 0.0, "nearest_neighbours_A": {"S": [2.54, 2.54, 2.69, 2.69, 2.75, 2.75], "Zr": [2.82, 2.83, 3.35, 3.35]}}, {"hop": "a copy of another by symmetry", "top_eV": 2.34, "images_height_A": [-0.0, -0.46, -1.15, -1.24, -1.47, -1.51, -1.54, -1.66, -2.47], "images_eV": [2.07, 2.34, 1.82, 1.48, 1.08, 0.52, 0.67, 0.35, 0.0], "images_cell_moment_muB": [2.0, 2.0, 2.0, 0.0, 0.0, 0.0, 0.0, 0.0, 2.0], "its_dips_relaxed": [{"minimum_eV": 0.41, "height_A": -1.53, "nearest_neighbours_A": {"S": [2.42, 2.42, 2.47, 2.53], "Zr": [3.02, 3.5, 3.5]}}]}, {"minimum_eV": 0.0, "height_A": -2.47, "nearest_neighbours_A": {"S": [2.41, 2.41, 2.41], "Zr": [3.2, 3.36, 3.36]}}], "higher_paths_tops_eV": [2.41]}, "structures": {"about": "Cartesian positions in Å, from r²SCAN+rVV10, of the guest and of 24 of the sheet's atoms about its way.", "cell": [[14.714, 0.0, 0.0], [-7.357, 12.742, 0.0], [0.0, 0.0, 17.0]], "empty": ["Zr -0.92 1.59 0.00", "S 0.92 0.53 1.44", "S -0.92 -0.53 -1.44", "S -0.92 3.72 1.44", "S -2.76 2.65 -1.44", "Zr 2.76 -4.78 0.00", "Zr 0.92 -1.59 0.00", "S 2.76 -2.65 1.44", "S 0.92 -3.72 -1.44", "Zr 2.76 1.59 0.00", "S 4.60 0.53 1.44", "S 2.76 -0.53 -1.44", "Zr 0.92 4.78 0.00", "S 2.76 3.72 1.44", "S 0.92 2.65 -1.44", "Zr 4.60 -1.59 0.00", "S -4.60 -2.65 1.44", "Zr -4.60 1.59 0.00", "S -2.76 0.53 1.44", "S -4.60 -0.53 -1.44", "Zr -0.92 -4.78 0.00", "Zr -2.76 -1.59 0.00", "S -0.92 -2.65 1.44", "S -2.76 -3.72 -1.44"], "landing_from_above": ["Zr -0.92 -0.49 2.46", "Zr -0.92 1.57 0.01", "S 1.03 0.56 1.51", "S -0.92 -0.51 -1.46", "S -0.92 3.69 1.47", "S -2.75 2.69 -1.47", "Zr 2.77 -4.80 0.01", "Zr 0.95 -1.61 -0.09", "S 2.72 -2.63 1.45", "S 0.93 -3.72 -1.46", "Zr 2.76 1.62 -0.05", "S 4.60 0.54 1.44", "S 2.78 -0.53 -1.47", "Zr 0.91 4.75 -0.01", "S 2.75 3.71 1.46", "S 0.91 2.69 -1.47", "Zr 4.60 -1.58 0.02", "S -4.56 -2.63 1.45", "Zr -4.60 1.62 -0.05", "S -2.87 0.56 1.51", "S -4.62 -0.53 -1.47", "Zr -0.92 -4.84 -0.05", "Zr -2.79 -1.61 -0.09", "S -0.92 -2.71 1.51", "S -2.77 -3.72 -1.46"], "top_of_the_path": ["Zr 0.22 -0.51 0.53", "Zr -0.92 2.22 1.18", "S 1.03 1.05 2.35", "S -0.80 -0.63 -1.87", "S -0.99 4.42 2.08", "S -2.47 2.67 -0.87", "Zr 2.70 -4.91 -0.20", "Zr 1.04 -2.26 -1.48", "S 2.30 -2.58 0.87", "S 1.00 -4.58 -2.20", "Zr 2.81 1.79 0.62", "S 4.66 0.41 1.70", "S 2.47 -0.20 -1.09", "Zr 0.94 4.98 0.27", "S 2.82 4.01 1.78", "S 0.71 2.55 -0.68", "Zr 4.54 -1.56 0.04", "S -4.44 -2.62 1.13", "Zr -4.55 1.59 0.10", "S -2.32 0.11 1.28", "S -4.65 -0.38 -1.60", "Zr -0.94 -5.03 -0.53", "Zr -2.78 -1.72 -0.60", "S -0.69 -2.79 0.57", "S -2.84 -3.89 -1.89"]}, "notes_on_the_results": {"doubts": ["The finer k-mesh moved r²SCAN+rVV10's binding energy from 5.85 to 5.39 eV, so it probably depends on the cell's size too."]}, "run_times": ["relaxation with r²SCAN+rVV10 in our DFT code (3 atoms): 7 s on 8 vCPUs (AMD EPYC).", "starting structures, relaxed by the learned potential PET-MAD-S 1.6 (48 atoms): 31 s on 4 vCPUs (AMD EPYC).", "r²SCAN+rVV10 relaxations in our DFT code, with searches for lower electronic states, 11 runs (48 to 49 atoms): 28 to 328 s each on 16 vCPUs (AMD EPYC, Intel Xeon).", "a search for resting places and paths, by the learned potential PET-MAD-S 1.6 (49 atoms): 713 s on 8 vCPUs (Intel Xeon).", "r²SCAN+rVV10 climbing elastic band in our DFT code, with a search for lower electronic states at its top, 2 runs (49 atoms): 951 to 1,420 s each on 16 vCPUs (AMD EPYC, Intel Xeon).", "single points in our DFT code, with searches for lower electronic states, by r²SCAN+rVV10, rev-vdW-DF2, RPBE, 4 runs (1 to 49 atoms): 140 to 1,232 s each on 16 vCPUs (AMD EPYC, Intel Xeon).", "HSE06+rVV10 single point in our DFT code, started from r²SCAN+rVV10's, with searches for lower electronic states, 2 runs (49 atoms): 35 to 42 s each on one H100.", "single points in our DFT code, with searches for lower electronic states, by r²SCAN+rVV10 (48 atoms): 25 s on 16 vCPUs (AMD EPYC).", "HSE06+rVV10 single point in our DFT code, started from r²SCAN+rVV10's, with searches for lower electronic states, 2 runs (1 to 48 atoms): 24 to 26 s each on one H200.", "r²SCAN+rVV10 single points of the free atom in our DFT code, from 2 starts of its spin, with searches for lower electronic states (1 atoms): 160 s on 8 vCPUs (Intel Xeon).", "rev-vdW-DF2 single points of the free atom in our DFT code, from 2 starts of its spin, with searches for lower electronic states (1 atoms): 64 s on 8 vCPUs (AMD EPYC).", "RPBE single points of the free atom in our DFT code, from 2 starts of its spin, with searches for lower electronic states (1 atoms): 135 s on 8 vCPUs (Intel Xeon).", "HSE06+rVV10 single points of the free atom in our DFT code, from 2 starts of its spin, with searches for lower electronic states (1 atoms): 110 s on 8 vCPUs (AMD EPYC).", "r²SCAN+rVV10 relaxation of the solid metal in our DFT code (2 atoms): 32 s on 8 vCPUs (Intel Xeon)."]}